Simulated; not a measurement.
{"material": "amorphous Zr₃₆La₂₆Si₂₆Ti₁₂ oxide", "nominal_atomic_percent": {"La": 9.06, "O": 65.16, "Si": 9.06, "Ti": 4.18, "Zr": 12.54}, "how_its_cells_were_made": "The learned potential PET-MAD-S 1.6 cooled 6 melts of about 100 atoms (starting temperature 3900 to 4400 K) at 87 to 97 K/ps, with its pressure corrected to DFT's, to 45% of their starting temperature, and then to 300 K in a few ps. VASP, in r²SCAN+rVV10 without spin, then relaxed each glass's atoms and volume at 0 K. Springs kept the hot anions from pairing. So fast a quench leaves more disorder than a real glass has, and the composition may really crystallise or unmix.", "cell": "Number 4 of 6. One cell's values scatter about the glass's.", "atoms_in_the_cell": {"La": 8, "O": 64, "Si": 9, "Ti": 4, "Zr": 13}, "structure": {"method": "A learned potential's quench, last relaxed in r²SCAN+rVV10 by our DFT code.", "cubic_cell_side_angstrom": 10.955, "positions_angstrom": {"La": [[8.62, 3.82, 2.35], [5.9, 9.09, 4.6], [6.67, 8.51, 10.76], [5.31, 5.89, 2.87], [3.57, 9.55, 8.63], [5.76, 2.09, 4.28], [8.93, 0.08, 1.98], [1.25, 5.98, 1.67]], "O": [[0.8, 5.12, 5.45], [9.38, 4.22, 4.56], [6.83, 4.32, 4.12], [5.71, 8.61, 2.17], [4.99, 0.45, 2.31], [8.48, 8.94, 9.1], [1.44, 0.07, 4.97], [4.42, 7.31, 4.41], [2.81, 4.69, 9.87], [9.67, 5.04, 6.85], [3.88, 6.97, 8.92], [3.86, 5.26, 6.92], [10.14, 6.47, 8.82], [2.38, 1.06, 9.43], [3.31, 9.66, 3.8], [2.58, 5.67, 3.71], [6.6, 6.21, 9.61], [7.26, 0.08, 4.12], [0.2, 2.67, 5.96], [1.04, 3.56, 3.34], [9.96, 5.84, 2.21], [6.95, 7.03, 4.46], [4.69, 5.84, 0.54], [10.25, 9.98, 0.32], [3.35, 8.0, 6.63], [10.72, 4.36, 10.94], [7.55, 1.8, 6.51], [0.87, 6.94, 10.62], [9.01, 7.47, 0.22], [1.61, 6.32, 7.71], [9.64, 7.06, 5.02], [9.24, 2.23, 0.65], [1.39, 9.49, 9.9], [10.71, 8.75, 7.75], [8.32, 3.63, 9.16], [4.42, 3.24, 2.61], [2.9, 7.7, 2.12], [7.08, 4.82, 7.1], [4.32, 0.33, 5.47], [0.57, 7.85, 3.22], [2.96, 3.51, 5.21], [1.79, 10.68, 7.37], [5.22, 3.69, 9.22], [4.88, 1.76, 0.2], [2.38, 2.67, 0.66], [2.79, 1.37, 3.53], [8.03, 7.21, 7.21], [1.01, 8.2, 5.67], [10.77, 1.3, 9.6], [9.52, 1.49, 3.95], [5.1, 2.97, 6.54], [6.98, 2.06, 2.03], [10.0, 9.72, 4.64], [8.96, 8.26, 2.72], [6.96, 10.88, 0.49], [7.74, 9.69, 6.46], [0.24, 3.52, 8.57], [4.46, 9.22, 10.68], [6.04, 8.91, 8.29], [10.33, 0.42, 6.86], [0.3, 0.82, 2.03], [7.48, 6.03, 1.77], [2.76, 2.87, 7.75], [2.71, 0.01, 1.16]], "Si": [[1.89, 4.42, 4.42], [3.66, 3.67, 6.67], [6.03, 1.05, 1.16], [8.84, 6.9, 1.72], [10.11, 8.23, 3.94], [3.21, 6.65, 7.47], [10.46, 4.11, 5.75], [3.03, 0.12, 4.56], [7.57, 8.74, 7.76]], "Ti": [[0.48, 9.93, 6.43], [3.53, 1.89, 1.85], [4.79, 5.55, 9.82], [9.9, 2.93, 10.11]], "Zr": [[10.5, 8.47, 9.92], [3.9, 9.35, 1.62], [2.54, 7.78, 4.25], [0.91, 5.25, 9.43], [0.88, 1.64, 7.88], [3.43, 2.71, 9.89], [6.72, 3.06, 7.82], [7.9, 5.65, 5.32], [0.56, 1.59, 3.78], [8.63, 0.36, 5.56], [8.25, 5.7, 8.66], [1.05, 0.18, 0.06], [10.75, 6.97, 6.79]]}}, "density": {"method": "The volume that VASP's r²SCAN+rVV10 gave after the learned potential's quench.", "known_error": "It was 4% from the measured density (root mean square) in 45 oxide glasses and dense films.", "g_per_cm3": 4.76}, "thermal_conductivity": {"method": "Calculated by the harmonic theory of Allen and Feldman, in r²SCAN+rVV10 without spin, by our plane-wave PAW DFT code. That relaxed the cell's atoms again at its volume, to 0.003 eV/Å, and found its force constants by perturbation theory, at 500 eV and Γ. They were interpolated to 4×4×4 wavevectors, with the long-ranged forces of the Born charges. A mode's diffusivity sums its couplings to the others by the heat flux, and we gave that sum's delta function a Gaussian's standard deviation of 1.2 meV, which is four spacings of the lower half of the modes. The modes have Bose–Einstein statistics, and the structure is frozen at every temperature. Anharmonicity, the long free paths of sound waves, any electrons' heat and a film's interfaces are left out.", "known_error": "It usually reads low, and it failed its check on films. For about 55 bulk oxide glasses at room temperature, it gave a median 0.8 of the measured value, and 0.65 to 1.1 for eight in ten. About a quarter of those were measured as diffusivities, which we multiplied by our own heat capacities. For 19 oxide and nitride films the median was 0.8 too, but that range was 0.5 to 1.6, and it predicted the changes between one laboratory's films no better than assuming none. In–Zn and In–Ga–Zn oxides read 0.45 to 0.75, and no oxide of Hf or Zr could be checked. Other temperatures are nearly unchecked, and the cold values can be much lower still, as Si₃N₄'s was at 100 K.", "at_300_k_w_per_m_k": 0.77, "along_x_y_and_z_at_300_k_w_per_m_k": [0.782, 0.755, 0.774], "by_temperature_w_per_m_k": {"100 K": 0.385, "150 K": 0.536, "200 K": 0.642, "250 K": 0.717, "300 K": 0.77, "400 K": 0.838, "500 K": 0.876, "600 K": 0.9}}, "dielectric_response": {"method": "Perturbation theory in r²SCAN+rVV10 by our DFT code, on a shifted 2×2×2 mesh, with the ions' part from the harmonic modes at Γ. One soft mode can dominate that part in a cell.", "known_error": "These weren't themselves checked against measurements. In 356 oxide cells both constants were a median 2% above those of a method in VASP, whose static constant erred by about 25% against measured oxides. That one was 1.6 to 1.8 times too high for five of nine films with much La or Zr, and only 0.4 to 0.6 of the four highest measured constants, those of Nb₂O₅, SrTa₂O₆, LaLuO₃ and a bismuth borate.", "electronic_dielectric_constant": 3.91, "static_dielectric_constant": 17.1, "mean_born_charges_e": {"La": 4.27, "O": -2.3, "Si": 3.41, "Ti": 4.36, "Zr": 4.98}}, "run_times": ["r²SCAN+rVV10 relaxation, perturbation theory with a field and Allen–Feldman sums in our DFT code (98 atoms): 556 s on 16 vCPUs (AMD EPYC)."]}